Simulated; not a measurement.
{"formula": "SrAl2Ge2", "space_group": "I4/mmm", "property": "Bader charges", "method": {"name": "r²SCAN, with Bader's analysis of the density", "program": "our DFT code", "known_error": "In our tests on over 100 crystals, our DFT code's and VASP's mean charges of an element differed by 0.01 e in the median, and by about 0.3 e at most, in perchlorates, where our DFT code's match a calculation with all the electrons."}, "notes": ["A Bader charge is not an oxidation state: in a salt it's usually smaller, and in an alloy it also counts how the atoms share the space.", "Our own script averages the atoms' charges, and gives any maximum of the density on a bond between two like atoms of a non-metal or metalloid to those atoms.", "Electrons between the atoms, as in an electride, count as an atom's unless the density has a maximum there."], "values": {"mean_charges_e": {"Sr": 1.44, "Al": 1.69, "Ge": -2.41}, "mean_basin_volumes_Å3": {"Sr": 20.6, "Al": 9.1, "Ge": 36.6}}, "structure": {"cell": {"a": 4.094, "c": 13.345}, "sites": [["Sr", "2a", 0, 0, 0], ["Al", "4d", 0, 0.5, 0.25], ["Ge", "4e", 0, 0, 0.3673]], "relaxed_in": "r²SCAN", "starting_structure": "a calculated one from the Alexandria database"}, "ground_state": {"method": "r²SCAN", "program": "our DFT code", "energy_above_hull_meV_per_atom": 78, "magnetic_order": "none"}, "notes_on_the_results": {"notes": ["The remaining notes are on the crystal's structure and ground state.", "The crystal lies 78 meV per atom above another structure of this formula, one from the Materials Project in space group P-3m1."]}, "run_times": {"this_property": ["Our DFT code, r²SCAN single point with Bader charges (5 atoms, 800 k-points): 6 s on 4 vCPUs (AMD EPYC)."]}}